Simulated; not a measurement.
{"formula": "RbSnCl2F", "space_group": "P2_1/m", "property": "refractive index and optical absorption", "method": {"name": "r²SCAN+rVV10 by independent particles, moved to HSE06's gap, without excitons, local fields, phonons or spin–orbit coupling", "program": "dft", "known_error": "In our tests on 54 crystals with direct gaps over 1.2 eV, it missed the refractive index measured below the gap by 3% on average, while Abbe numbers were about a quarter too high, and absorption near the edge was often only half the measured."}, "notes": ["The onsets share the error of HSE06's gap. In our tests on 31 oxides and halides of Zn, Cd, Ga, In, Ge, Sn or Sb, HSE06's gap was nearly always narrower than the measured one, by 0.55 eV on average.", "Coordinates of k are in the reciprocal axes of the conventional cell.", "The remaining notes are on the crystal's structure and ground state.", "The gap of a halide in r²SCAN+rVV10 is typically 25 to 35% too narrow, by our tests."], "structure": {"cell": {"a": 7.964, "b": 4.156, "c": 7.996, "beta": 106.48}, "sites": [["Rb", "2e", 0.1624, 0.25, 0.3471], ["Sn", "2e", 0.64, 0.25, 0.1684], ["Cl", "2e", 0.1455, 0.25, 0.8964], ["Cl", "2e", 0.5171, 0.25, 0.6884], ["F", "2e", 0.8209, 0.25, 0.4069]], "relaxed_in": "r²SCAN+rVV10", "starting_structure": "a guess, made by putting other elements into another crystal's structure, and relaxing or resizing it with learned potentials"}, "values": {"refractive_index_at_long_wavelengths": 1.91, "electronic_permittivity": 3.64, "refractive_index_at_589_nm": 1.97, "refractive_index_at_589_nm_by_polarisation": {"at 39° from c": 1.84, "at 22° from a": 1.98, "along b": 2.09}, "birefringence_at_long_wavelengths": 0.21, "birefringence_at_589_nm": 0.247, "abbe_number": 19, "onset_of_direct_absorption_at_1_per_μm_eV": 4.26, "onset_above_band_gap_eV": 0.31, "onset_of_direct_absorption_at_10_per_μm_eV": 4.69, "direct_absorption_at_589_nm_per_μm": 0, "efficiency_of_an_ideal_solar_cell_0.5_μm_thick_by_direct_absorption_percent": 0.0}, "ground_state": {"method": "r²SCAN+rVV10", "program": "dft", "energy_above_hull_meV_per_atom": 0, "magnetic_order": "none"}, "notes_on_the_results": {"notes": ["Every transition is moved up by 0.60 eV, which makes the least direct gap 4.26 eV, as in HSE06. The band gap in HSE06 is 3.95 eV, and without phonons nothing is absorbed between the two.", "The transition across r²SCAN+rVV10's least direct gap, at the zone-boundary point k = (0.5, 0, −0.5), is allowed: its Kane energy 2|p|²/m is 1.89 eV, as a mean over polarisations.", "Some polarisation reaches 1 per μm at 4.26 eV, and at 4.47 eV all of them do, a spread of 0.22 eV. The first polarisation lies at 36° from c and the last along b, 90° apart.", "Up to 11 eV, the mean ε₂, smoothed by 0.1 eV, has peaks of 8.4 at 5.2 eV, 5.2 at 6.9 eV, 3.6 at 8.4 eV and 2.8 at 10.3 eV.", "The remaining notes are on the crystal's structure and ground state.", "The crystal's relaxation began in space group P-1 with 10 atoms in the primitive cell, and ended within 0.03 Å of the higher symmetry of space group P2_1/m."]}, "run_times": {"this_property": ["HSE06 single point with band energies (10 atoms, 24 k-points, bands at 5 k-points): 12 s on 16 vCPUs (AMD EPYC).", "r²SCAN+rVV10 single point with independent-particle optics (10 atoms, 72 k-points, 36-point k-mesh for the optics, 91 bands, k·p interpolation between the k-points): 71 s on 4 vCPUs (Intel Xeon).", "r²SCAN+rVV10 single point with independent-particle optics (10 atoms, 72 k-points, 1 k-point for the optics, 24 empty bands): 51 s on 4 vCPUs (Intel Xeon).", "Together these used 11 vCPU-minutes."]}}